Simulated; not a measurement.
{"formula": "Sc6Pd5Sb", "space_group": "Cmmm", "property": "optical response and colour of a metal", "method": {"name": "r²SCAN", "program": "dft", "known_error": "In our tests on 21 metals, its reflectance near 633 nm missed the measured one by 4 percentage points in the median, but by 19 to 28 in copper, TiN and AuAl₂, and in an earlier test by 38 in VN."}, "notes": ["The spectrum is that of independent particles, without local fields or spin–orbit coupling. The free electrons' damping isn't calculated, but taken as 0.1 eV. The transitions between bands are smeared by 0.1 eV, and their lifetimes, which would smooth peaks and dips, are left out.", "A reflectance is a flat surface's at normal incidence, and the colour is that of its mirror reflection in daylight. They and ε are means over polarisations. The film is free-standing and has that mean ε, and the sunlight is AM1.5G. The sphere is far smaller than the wavelength, and a value for a range is a mean over photon energy. The dip is the lowest clear local minimum from 390 to 750 nm, and its place is only rough.", "The lowest plasmon is taken as the first energy at which ε₁ rises through zero with an ε₂ under 2, or under 5 if that zero is sharp. The strongest peak of energy loss can lie far higher. Over 8 eV ε₁ often grazes zero, so the plasmon can be many eV wide, and another zero could have counted. Its energy hasn't been tested against measurement."], "structure": {"cell": {"a": 4.718, "b": 14.282, "c": 6.666}, "sites": [["Sc", "4k", 0, 0, 0.238], ["Sc", "8n", 0, 0.3278, 0.2428], ["Pd", "2b", 0.5, 0, 0], ["Pd", "4i", 0, 0.1613, 0], ["Pd", "4j", 0, 0.1736, 0.5], ["Sb", "2c", 0.5, 0, 0.5]], "relaxed_in": "r²SCAN", "starting_structure": "a calculated one from the Alexandria database"}, "values": {"unscreened_plasma_energy_of_free_electrons_eV": 3.56, "least_unscreened_plasma_energy_over_polarisations_eV": 3.08, "polarisation_of_plasmon_and_onset": "along c", "lowest_plasmon_eV": 12.61, "interband_onset_eV": null, "reflectance_percent": {"450 nm": 28, "550 nm": 37, "633 nm": 47, "650 nm": 49}, "permittivity_at_633_nm": {"ε1": -2.6, "ε2": 8.4}, "dip_in_reflectance": {"wavelength_nm": 450, "reflectance_percent": 28}, "interband_ε2": {"0.5 eV": 103, "0.75 eV": 39, "1 eV": 23, "1.25 eV": 14, "1.5 eV": 10, "2 eV": 8.0, "3 eV": 6.6, "5 eV": 13}, "plasmonic_quality_−ε1/ε2_at_633_nm": 0.31, "colour_CIELAB": {"L*": 68, "a*": 7, "b*": 13, "C*": 15}, "sunlight_absorbed_by_an_opaque_piece_percent": 43, "daylight_through_a_10_nm_film_percent": 51, "width_of_hyperbolic_range_eV": 0.0, "absorption_of_a_small_sphere_in_water_um2_per_um3": {"400 to 700 nm": 24, "700 to 1350 nm": 8.3}, "mean_interband_ε2_from_800_to_2500_nm": 31}, "ground_state": {"method": "r²SCAN", "program": "dft", "energy_above_hull_meV_per_atom": 57, "magnetic_order": "none"}, "notes_on_the_results": {"notes": ["The free electrons' plasma energy is 3.56 eV (3.3 along a, 3.1 along b and 4.2 along c). The plasmon is given for light polarised along c, where the crystal conducts best. That polarisation's ε₁ first rises through zero at 2.40 eV, but with an ε₂ of 7.7 that is too damped to count as a plasmon. The lowest zero that is sharp, or has little loss, is the plasmon at 12.61 eV.", "Up to 8 eV, the mean ε₂ of the transitions between bands has local peaks of 16 at 4.6 eV and 4.3 at 7.4 eV. For light polarised along c, the ε₂ of the transitions between bands is already over 1 at 0.3 eV, the lowest energy that is looked at, so no onset is given. A clear window, in which it stays under 1 just above the plasmon, is looked for only where the plasmon lies under 5 eV.", "At 633 nm, depending on the polarisation, it reflects 51% along a, 42% along b and 48% along c, a contrast of 9 points.", "Between 0.5 and 5 eV, a small sphere of it in water absorbs with its most prominent peak at 2.23 eV, where its cross-section for each volume is 29 μm² per μm³ and ε is −1.5 + 5.8i for the polarisation that absorbs most. By 5 eV that cross-section has risen further, to 41. The sphere's plasmon needs ε₁ near −3.5 and a small ε₂.", "From 2.15 eV to 2.39 eV, ε₁ is negative for one polarisation and positive for another, and that is the widest of several such stretches. But to count as hyperbolic it has to be larger in size than ε₂ in both, and no such range is 0.05 eV wide. Within that stretch it comes nearest at 2.26 eV, where ε is −1.0 + 5.6i along a, 0.99 + 5.8i along b and −0.94 + 8.8i along c."]}, "run_times": {"this_property": ["r²SCAN single point with independent-particle optics (12 atoms, 270 k-points, 135-point k-mesh for the optics, 208 bands, k·p interpolation between the k-points): 1.9 min on 4 vCPUs (Intel Xeon)."]}}